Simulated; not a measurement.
{"material": "amorphous SiO₂/largely crystalline HfO₂ with an oxide layer of 75% Yb and 25% Sr", "family": "dipole layers between amorphous silica and largely crystalline hafnia", "design": {"dopant": "Yb", "codopant": "Sr", "share": 25}, "added_cations_1e14_per_cm2": {"Sr": 1.81, "Yb": 5.44}, "method": "Learned potentials made this structure. NEP89 quenched the two films, and PET-MAD relaxed them, and then, with every mass set to 25 u, melted the middle of the stack at 5000 K, held it at 3200 K for 4.5 ps, cooled it to 1400 K in 9 ps and then to 100 K, and relaxed it. r²SCAN in VASP at 420 eV (PAW, Γ point, dipole correction) then relaxed it for up to 12 steps, towards 0.12 eV/Å. Atoms tagged 0 stayed where the potentials put them, and those tagged 2 moved as one body. A threshold shift is the vacuum step of a blank, which is the same stack with a layer of HfO₂, less this stack's. The learned potential is poor for open 4f shells, so it melted Lu in place of Yb, and only the DFT relaxation tells the two apart. There Yb is trivalent, with its 4f electrons held in the core, so their levels are left out of the gap. Our DFT code has no PAW file of Eu, Gd or Yb with 4f in the core, so VASP calculated these cells. The undoped ones are our DFT code's.", "check_against_measurements": "This method missed its check: for six elements, differences between mean shifts were 0.32 V off, where 0.25 was allowed and predicting no change gives 0.44. That supports a large change's direction, and not its size. The other quantities are unchecked. Measured with Sr alone, in other stacks: the most negative of five caps of unknown dose (Kirsch et al., Applied Physics Letters, 2008), whose shifts were 0.25 to 0.6 V in size (Sivasubramani et al., VLSI Symposium 2007). No measured shift was compared for Yb.", "limits": "There is no silicon channel, gate metal or fixed charge, and the layer was put at the interface by hand. The potentials have no explicit long-range electrostatics. PET-MAD's energies favour large dipoles more than r²SCAN's do, so it probably exaggerates differences between layers. The slab's free faces can set its gap. The melt's height is fixed by an assumed volume for each oxide, which the added thickness mostly repeats.", "note": "This is one small glass. Its step scatters from glass to glass by 0.6 to 1.2 V, depending on the layer, so only the mean of many is a prediction. A state's shares are of its weight inside VASP's PAW spheres, and another division would give other shares.", "zero_of_the_shifts": "The blank only adds HfO₂ to HfO₂, which should shift nothing, yet its vacuum step lies 0.26 ± 0.05 V from that of the stack with no layer, for an unknown cause. So the zero of these shifts is unsure by about that much, and those from the blank were mostly more negative than the measured ones.", "threshold_shift_of_all_cells_V": {"mean": -0.468, "standard_error": 0.078, "cells": 127, "mean_from_the_stack_with_no_layer": -0.205}, "r2SCAN": {"vacuum_step_hafnia_less_silica_eV": -1.176, "slab_gap_eV": 4.337, "highest_filled_state_shares": {"O": 0.93, "Si": 0.0, "Hf": 0.0, "Yb": 0.06, "Sr": 0.01}, "lowest_empty_state_shares": {"O": 0.22, "Si": 0.04, "Hf": 0.69, "Yb": 0.04, "Sr": 0.02}, "threshold_shift_V": -0.468, "largest_force_left_eV_per_angstrom": 0.247, "dopants": {"Sr": {"effective_coordination_number": 4.48, "oxygen_bond_angstrom": 2.46, "share_of_its_oxygens_on_Si": 0.67, "share_of_its_oxygens_on_Hf": 0.33}, "Yb": {"effective_coordination_number": 5.38, "oxygen_bond_angstrom": 2.2, "share_of_its_oxygens_on_Si": 0.48, "share_of_its_oxygens_on_Hf": 0.44}}, "Si_O_Si_bridges": 42, "oxygens_on_one_Si": 12, "O_O_bonds": 0}, "structure_from_the_learned_potentials": {"cell_angstrom": [10.5, 10.5, 29.0], "elements": "O Si Si O O Si Si O O Si O O Si O O O O O Si O O O O O O O O O Si O O Si O O O Si Si O O O Si O O O Si O O Si O O Si Si Si O Si O O O O Si O O Si Si Si O Si Si O O O O O O Hf O Hf Hf O O O O Hf Hf O Hf O O O O O O Hf Hf O O Hf Hf O O Hf O O Hf Hf O O O O Hf Hf O O Hf O O Hf O O O O O Hf O O Hf O Hf O Hf O O O O Hf O O O Hf O O O O Hf Yb O O O Yb Yb Yb O O O O Sr O O O O Yb Yb Sr", "tags": "0111010000010110100011110101010100000000111101111010001110010101110110011122112221212211122212112211221222211112112111221212121112222212112211211111111111111111111", "positions_angstrom": [[0.079, 10.281, 7.633], [1.602, 8.913, 11.975], [4.958, 7.185, 14.563], [1.032, 3.841, 9.868], [1.404, 2.57, 7.43], [7.03, 3.083, 9.09], [5.028, 10.358, 6.998], [2.867, 2.865, 5.32], [10.083, 4.404, 7.653], [9.795, 4.608, 6.042], [2.537, 8.238, 8.402], [8.646, 3.077, 9.476], [1.362, 2.436, 5.808], [10.144, 1.862, 12.054], [6.349, 1.667, 9.798], [9.0, 10.304, 5.474], [4.286, 5.302, 17.92], [5.268, 10.115, 8.577], [1.043, 3.939, 8.229], [8.203, 4.44, 5.691], [9.19, 9.034, 9.361], [3.564, 6.635, 13.987], [2.589, 5.275, 11.622], [9.189, 9.63, 12.079], [4.459, 1.349, 6.694], [3.469, 0.415, 15.49], [0.972, 0.906, 5.418], [4.884, 10.184, 11.24], [0.024, 10.211, 5.996], [4.246, 7.484, 11.043], [4.045, 9.175, 6.465], [7.488, 5.632, 15.411], [6.815, 3.069, 7.474], [0.403, 8.743, 5.475], [2.076, 5.134, 7.835], [9.358, 0.05, 8.686], [3.682, 5.298, 8.057], [0.218, 3.483, 5.281], [10.279, 6.094, 5.592], [7.656, 1.917, 5.355], [4.597, 8.729, 12.021], [8.046, 3.067, 11.92], [4.528, 8.127, 15.79], [5.224, 5.231, 12.064], [0.621, 7.326, 6.215], [4.008, 5.371, 9.604], [8.053, 5.501, 13.842], [5.906, 0.104, 9.985], [7.085, 9.624, 10.486], [2.228, 7.192, 6.004], [9.034, 2.305, 10.866], [4.264, 2.882, 6.166], [7.805, 0.562, 6.22], [8.265, 0.832, 7.765], [1.099, 5.151, 10.87], [8.096, 6.824, 16.365], [6.514, 4.407, 9.778], [6.435, 10.212, 6.215], [4.238, 3.925, 7.423], [10.056, 0.366, 12.734], [4.31, 6.599, 7.303], [0.965, 6.467, 9.976], [3.308, 7.849, 7.013], [4.098, 5.839, 11.131], [1.139, 7.816, 9.108], [9.449, 0.9, 10.045], [7.058, 3.302, 5.903], [8.443, 8.825, 10.818], [3.127, 9.178, 12.628], [5.545, 3.432, 5.286], [0.199, 7.421, 7.799], [1.105, 7.629, 12.763], [4.27, 7.304, 20.091], [1.53, 7.422, 19.342], [4.106, 3.786, 22.193], [0.224, 3.789, 23.667], [5.37, 9.122, 19.4], [9.845, 9.909, 15.921], [5.521, 5.541, 21.71], [2.992, 5.536, 21.905], [2.666, 0.285, 23.716], [9.83, 8.28, 14.882], [6.77, 2.035, 23.293], [0.503, 5.562, 19.58], [8.243, 5.536, 21.905], [6.77, 9.035, 23.294], [4.09, 2.155, 17.933], [9.813, 8.578, 17.769], [1.922, 7.486, 16.198], [7.915, 7.285, 23.717], [5.475, 3.789, 23.665], [5.519, 2.039, 21.708], [2.891, 3.816, 18.352], [1.521, 9.034, 23.295], [1.622, 2.301, 17.761], [9.616, 3.825, 19.995], [1.52, 5.535, 23.296], [4.107, 7.286, 22.194], [1.801, 3.346, 14.066], [5.995, 7.381, 18.38], [1.52, 2.035, 23.293], [0.225, 0.289, 23.667], [4.276, 0.292, 20.187], [9.358, 3.786, 22.193], [9.357, 7.288, 22.194], [0.224, 7.291, 23.669], [0.27, 2.04, 21.71], [1.641, 3.771, 19.904], [9.526, 0.329, 20.019], [8.063, 7.299, 18.428], [5.394, 5.691, 19.533], [2.993, 9.035, 21.905], [9.614, 5.612, 18.088], [8.417, 3.876, 18.24], [7.916, 0.285, 23.716], [9.5, 7.262, 20.073], [8.007, 0.549, 18.553], [4.406, 3.817, 20.004], [2.665, 7.283, 23.718], [2.992, 2.038, 21.904], [5.938, 6.01, 15.079], [8.242, 9.037, 21.905], [2.803, 0.535, 17.41], [2.666, 3.785, 23.719], [3.731, 9.319, 18.098], [9.356, 0.287, 22.192], [1.428, 0.149, 19.142], [5.262, 1.923, 19.543], [7.529, 9.107, 19.247], [4.106, 0.287, 22.192], [5.474, 0.29, 23.666], [0.271, 5.541, 21.711], [8.242, 2.037, 21.903], [5.474, 7.289, 23.669], [0.333, 8.988, 19.555], [0.271, 9.039, 21.709], [1.245, 10.162, 16.335], [5.504, 8.229, 13.283], [6.771, 5.535, 23.295], [5.521, 9.039, 21.71], [7.315, 5.386, 19.126], [7.132, 2.51, 19.052], [7.916, 3.785, 23.718], [0.433, 2.01, 19.452], [9.607, 6.944, 13.249], [7.872, 4.248, 16.223], [1.664, 5.351, 17.829], [8.313, 7.304, 11.361], [2.726, 8.932, 14.994], [3.228, 7.218, 17.783], [1.922, 5.358, 13.772], [9.698, 0.665, 14.265], [0.064, 5.088, 12.088], [8.207, 0.109, 16.698], [1.102, 10.34, 12.644], [3.044, 1.592, 13.501], [6.015, 0.352, 18.476], [1.25, 8.914, 10.39], [9.472, 2.11, 18.034], [0.069, 5.621, 14.725], [7.236, 5.062, 11.621], [0.028, 6.731, 16.461], [9.715, 3.352, 14.161]]}, "structure_after_r2SCAN": {"cell_angstrom": [10.5, 10.5, 29.0], "elements": "O Si Si O O Si Si O O Si O O Si O O O O O Si O O O O O O O O O Si O O Si O O O Si Si O O O Si O O O Si O O Si O O Si Si Si O Si O O O O Si O O Si Si Si O Si Si O O O O O O Hf O Hf Hf O O O O Hf Hf O Hf O O O O O O Hf Hf O O Hf Hf O O Hf O O Hf Hf O O O O Hf Hf O O Hf O O Hf O O O O O Hf O O Hf O Hf O Hf O O O O Hf O O O Hf O O O O Hf Yb O O O Yb Yb Yb O O O O Sr O O O O Yb Yb Sr", "tags": "0111010000010110100011110101010100000000111101111010001110010101110110011122112221212211122212112211221222211112112111221212121112222212112211211111111111111111111", "positions_angstrom": [[0.079, 10.281, 7.633], [1.408, 8.989, 11.896], [4.615, 7.391, 14.336], [0.946, 3.862, 9.867], [1.404, 2.57, 7.43], [6.953, 3.126, 9.077], [5.028, 10.358, 6.998], [2.867, 2.865, 5.32], [10.083, 4.404, 7.653], [9.795, 4.608, 6.042], [2.537, 8.238, 8.402], [8.572, 3.096, 9.424], [1.362, 2.436, 5.808], [10.118, 1.94, 11.999], [6.209, 1.766, 9.775], [9.0, 10.304, 5.474], [3.629, 5.451, 17.596], [5.268, 10.115, 8.577], [1.043, 3.939, 8.229], [8.203, 4.44, 5.691], [9.043, 9.06, 9.3], [3.387, 6.758, 13.545], [2.427, 5.258, 11.683], [9.118, 9.648, 11.989], [4.459, 1.349, 6.694], [2.847, 0.647, 15.335], [0.972, 0.906, 5.418], [4.713, 10.244, 11.128], [0.024, 10.211, 5.996], [4.108, 7.515, 10.955], [4.045, 9.175, 6.465], [7.045, 5.801, 15.158], [6.815, 3.069, 7.474], [0.403, 8.743, 5.475], [2.076, 5.134, 7.835], [9.358, 0.05, 8.686], [3.682, 5.298, 8.057], [0.218, 3.483, 5.281], [10.279, 6.094, 5.592], [7.656, 1.917, 5.355], [4.407, 8.806, 11.895], [7.985, 3.127, 11.845], [4.021, 8.337, 15.491], [5.113, 5.218, 11.993], [0.621, 7.326, 6.215], [3.872, 5.368, 9.633], [7.655, 5.705, 13.628], [5.801, 0.204, 9.976], [7.018, 9.831, 10.542], [2.228, 7.192, 6.004], [9.009, 2.37, 10.81], [4.264, 2.882, 6.166], [7.805, 0.562, 6.22], [8.265, 0.832, 7.765], [0.978, 5.18, 10.88], [7.612, 7.018, 16.104], [6.431, 4.486, 9.672], [6.435, 10.212, 6.215], [4.238, 3.925, 7.423], [9.902, 0.441, 12.665], [4.31, 6.599, 7.303], [0.966, 6.509, 9.986], [3.308, 7.849, 7.013], [3.921, 5.871, 11.175], [1.133, 7.825, 9.091], [9.484, 0.953, 10.008], [7.058, 3.302, 5.903], [8.293, 8.897, 10.745], [2.933, 9.247, 12.475], [5.545, 3.432, 5.286], [0.199, 7.421, 7.799], [0.858, 7.737, 12.713], [3.567, 7.467, 19.739], [0.801, 7.621, 18.907], [3.378, 3.984, 21.836], [-0.504, 3.987, 23.31], [4.699, 9.314, 19.071], [9.278, 10.057, 15.73], [4.793, 5.739, 21.353], [2.263, 5.734, 21.548], [1.938, 0.482, 23.358], [9.387, 8.456, 14.69], [6.041, 2.233, 22.936], [-0.162, 5.74, 19.277], [7.515, 5.734, 21.548], [6.042, 9.232, 22.936], [3.428, 2.369, 17.616], [9.132, 8.789, 17.498], [1.523, 7.397, 15.65], [7.187, 7.482, 23.36], [4.746, 3.987, 23.308], [4.79, 2.237, 21.35], [2.201, 3.99, 18.021], [0.792, 9.231, 22.938], [0.95, 2.442, 17.492], [8.923, 4.003, 19.685], [0.792, 5.733, 22.938], [3.379, 7.484, 21.837], [1.521, 3.721, 14.253], [5.316, 7.554, 18.08], [0.792, 2.233, 22.936], [-0.504, 0.486, 23.309], [3.561, 0.503, 19.819], [8.629, 3.984, 21.836], [8.628, 7.485, 21.836], [-0.504, 7.488, 23.312], [-0.459, 2.238, 21.352], [0.939, 3.962, 19.569], [8.801, 0.519, 19.672], [7.395, 7.483, 18.112], [4.717, 5.868, 19.202], [2.264, 9.233, 21.548], [8.98, 5.779, 17.812], [7.761, 4.058, 17.953], [7.188, 0.482, 23.359], [8.789, 7.466, 19.746], [7.309, 0.735, 18.181], [3.694, 4.006, 19.675], [1.937, 7.48, 23.36], [2.264, 2.235, 21.547], [5.492, 6.176, 14.939], [7.514, 9.234, 21.548], [2.164, 0.707, 17.231], [1.938, 3.983, 23.362], [3.081, 9.45, 17.777], [8.628, 0.484, 21.835], [0.74, 0.34, 18.918], [4.589, 2.126, 19.206], [6.828, 9.299, 18.877], [3.377, 0.484, 21.835], [4.746, 0.488, 23.309], [-0.457, 5.738, 21.354], [7.514, 2.235, 21.546], [4.745, 7.487, 23.311], [-0.351, 9.193, 19.246], [-0.458, 9.237, 21.352], [0.699, 10.149, 16.206], [5.348, 8.391, 13.156], [6.043, 5.733, 22.938], [4.793, 9.237, 21.353], [6.628, 5.568, 18.772], [6.448, 2.695, 18.688], [7.188, 3.983, 23.36], [-0.268, 2.19, 19.145], [9.296, 7.105, 13.092], [7.356, 4.403, 15.952], [1.019, 5.552, 17.527], [8.078, 7.372, 11.223], [2.206, 9.197, 14.754], [2.647, 7.366, 17.438], [1.596, 5.73, 13.889], [9.366, 0.814, 14.12], [-0.17, 5.195, 11.996], [7.564, 0.278, 16.348], [0.931, 10.366, 12.71], [2.883, 2.123, 13.536], [5.321, 0.545, 18.16], [1.104, 8.994, 10.306], [8.807, 2.295, 17.707], [-0.438, 5.8, 14.606], [7.11, 5.151, 11.505], [-0.459, 6.943, 16.297], [9.483, 3.494, 14.077]]}, "run_times": ["melt and quench of 2 cells with the learned potential PET-MAD, 64 runs (163 atoms): 2,283 to 5,986 s each on 4 vCPUs (AMD EPYC, Intel Xeon).", "r²SCAN relaxation in VASP, 127 runs (163 atoms): 1,312 to 5,011 s each on 16 vCPUs (AMD EPYC, Intel Xeon).", "HSE06 single point in VASP, 4 runs (163 atoms): 970 to 1,998 s each on 16 vCPUs (AMD EPYC)."]}